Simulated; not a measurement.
{"material": "amorphous Sn₀.₉Ti₀.₁O₂ on Si", "family": "amorphous insulators on silicon, germanium and other cubic channels", "design": {"channel": "Si", "host": "Sn", "guest": "Ti", "share": 0.1, "nitrogen": 0}, "what": "one periodic stack of amorphous Sn₀.₉Ti₀.₁O₂ and Si(001), with two interfaces", "formula": "Sn36Ti4O96Si88", "method": "A stack is periodic, with two abrupt interfaces on Si(001), and has no native oxide, interlayer, hydrogen or fixed charge. The insulator has just enough extra anions to take the electrons of the faces' cut bonds. The insulator was melted and quenched between the faces by the learned potential PET-MAD, with every mass set to 25 u, under restraints that keep the channel whole, its back bonds free of anions, the anions apart and the film unpolarised. Then r²SCAN relaxed it for up to about eight steps at one k-point, with the channel's inner planes held, and lined up the two sides by the potentials at their atoms. The insulator's edges are medians over 6 cells of the glass alone, which PET-MAD quenched and r²SCAN relaxed. They are from PBE0 with 1/ε∞ of exact exchange, in one snapshot of PET-MAD's zero-point and 300 K vibrations. The channel's edges are HSE06's at r²SCAN's lattice, with the valence edge raised as spin–orbit coupling raises r²SCAN's. The code is our DFT code, but for the channel's lattice and spin–orbit shift and the glass's ε∞, which are VASP's.", "check_against_measurements": {"summary": "This method failed its check, against internal photoemission from one group on 12 channels and photoemission from seven groups on silicon. Between channels, a change in the insulator's conduction edge over the channel's valence edge was 0.68 eV off (root mean square), where 0.5 was allowed and predicting no change gives 0.70. A change of insulator was 0.69 eV off for electrons, against 0.64, and 0.87 for holes, against 0.92. Without silica, both were about twice as far off as predicting no change. Against internal photoemission, the conduction edges of insulators other than silica lay 0.5 eV too low on silicon, on average, and 0.5 eV too high on germanium. Barriers for holes were 0.7 eV too high on average, and Al₂O₃'s and HfO₂'s on silicon 0.9 to 2.3 eV too high. Nine of the alloy channels weren't compared, SiGe among them. The channel's gap, which the barrier for electrons subtracts, is unchecked, as are the density, the permittivity and the bonds.", "properties": {}}, "caveats": ["The potential feels no long-range field, and it sets where the ions near the interface end up, and so the interface's dipole. Melting eight pairs again in r²SCAN moved their mean barriers by up to 0.7 eV, and the standard errors leave that out.", "A stack has a gap if r²SCAN gives it over 0.3 eV at its one k-point. The others are averaged in, and the mean is unsound if they are the majority.", "By our own rule, a cell is partly crystallised if its cations' strongest Bragg peak is over half a perfect crystal's. Glassy ones have 0.15 to 0.4 of it, and some lie between.", "The hybrid's gaps of these glasses can miss those of real films by about 2 eV either way. Silica's is 9.9 eV against a measured 8.9 (Afanas'ev and Stesmans, 2000)."], "this_stack": {"electron_barrier_ev": null, "hole_barrier_ev": null, "r2scan_gap_at_one_k_point_ev": 0.012}, "mean_of_all_stacks": {"electron_barrier_ev": null, "hole_barrier_ev": null, "percent_with_a_gap": 30.0}, "partly_crystallised": false, "strongest_bragg_peak_of_the_cations": 0.245, "mean_atom_of_the_channel_faces": {"bonds_to_insulator_anions": 2.062, "bonds_to_insulator_cations": 0.0, "bonds_along_the_face": 0.0, "share_with_under_four_bonds": 0.0}, "largest_force_left_ev_angstrom": 0.058, "quench_ps": 14.7, "structure_from_learned_potential": {"lattice_angstrom": [[10.88, 0.0, 0.0], [0.0, 10.88, 0.0], [0.0, 0.0, 31.674]], "sites_fractional": [["Si", 0.0446, 0.9982, 0.4363], ["Si", 0.26, 0.1984, 0.4415], ["Si", 0.9978, 0.5287, 0.4317], ["Si", 0.2214, 0.7198, 0.4256], ["Si", 0.5236, 0.0202, 0.4289], ["Si", 0.7317, 0.2267, 0.4261], ["Si", 0.5164, 0.5201, 0.4258], ["Si", 0.7238, 0.7252, 0.4354], ["Si", 0.1123, 0.3862, 0.3908], ["Si", 0.3784, 0.1193, 0.386], ["Si", 0.1268, 0.87, 0.3836], ["Si", 0.3736, 0.6241, 0.3844], ["Si", 0.6256, 0.3738, 0.3848], ["Si", 0.8854, 0.1111, 0.392], ["Si", 0.6278, 0.8708, 0.3897], ["Si", 0.8638, 0.6314, 0.387], ["Si", 0.9989, 0.246, 0.3466], ["Si", 0.2514, 0.9982, 0.3429], ["Si", 0.9942, 0.7495, 0.3433], ["Si", 0.2464, 0.4969, 0.3437], ["Si", 0.4971, 0.2507, 0.3433], ["Si", 0.7543, 0.9963, 0.346], ["Si", 0.5, 0.7535, 0.3441], ["Si", 0.7503, 0.5001, 0.3431], ["Si", 0.125, 0.125, 0.3006], ["Si", 0.375, 0.375, 0.3006], ["Si", 0.125, 0.625, 0.3006], ["Si", 0.375, 0.875, 0.3006], ["Si", 0.625, 0.125, 0.3006], ["Si", 0.875, 0.375, 0.3006], ["Si", 0.625, 0.625, 0.3006], ["Si", 0.875, 0.875, 0.3006], ["Si", 0.0, 0.0, 0.2576], ["Si", 0.25, 0.25, 0.2576], ["Si", 0.0, 0.5, 0.2576], ["Si", 0.25, 0.75, 0.2576], ["Si", 0.5, 0.0, 0.2576], ["Si", 0.75, 0.25, 0.2576], ["Si", 0.5, 0.5, 0.2576], ["Si", 0.75, 0.75, 0.2576], ["Si", 0.125, 0.375, 0.2147], ["Si", 0.375, 0.125, 0.2147], ["Si", 0.125, 0.875, 0.2147], ["Si", 0.375, 0.625, 0.2147], ["Si", 0.625, 0.375, 0.2147], ["Si", 0.875, 0.125, 0.2147], ["Si", 0.625, 0.875, 0.2147], ["Si", 0.875, 0.625, 0.2147], ["Si", 0.0, 0.25, 0.1717], ["Si", 0.25, 0.0, 0.1717], ["Si", 0.0, 0.75, 0.1717], ["Si", 0.25, 0.5, 0.1717], ["Si", 0.5, 0.25, 0.1717], ["Si", 0.75, 0.0, 0.1717], ["Si", 0.5, 0.75, 0.1717], ["Si", 0.75, 0.5, 0.1717], ["Si", 0.125, 0.125, 0.1288], ["Si", 0.375, 0.375, 0.1288], ["Si", 0.125, 0.625, 0.1288], ["Si", 0.375, 0.875, 0.1288], ["Si", 0.625, 0.125, 0.1288], ["Si", 0.875, 0.375, 0.1288], ["Si", 0.625, 0.625, 0.1288], ["Si", 0.875, 0.875, 0.1288], ["Si", 0.004, 0.9995, 0.0839], ["Si", 0.2499, 0.2468, 0.0853], ["Si", 0.0072, 0.4975, 0.0862], ["Si", 0.2479, 0.75, 0.0834], ["Si", 0.5013, 0.9993, 0.0857], ["Si", 0.7507, 0.248, 0.0862], ["Si", 0.5, 0.5027, 0.0854], ["Si", 0.7483, 0.7502, 0.0856], ["Si", 0.1301, 0.3733, 0.0412], ["Si", 0.3765, 0.122, 0.0427], ["Si", 0.1291, 0.8778, 0.0374], ["Si", 0.3742, 0.6231, 0.0404], ["Si", 0.6275, 0.3755, 0.0444], ["Si", 0.875, 0.1257, 0.0422], ["Si", 0.6228, 0.8749, 0.0415], ["Si", 0.8839, 0.6275, 0.0461], ["Si", 0.9739, 0.2771, 0.0002], ["Si", 0.2751, 0.9888, 0.9932], ["Si", 0.9792, 0.7651, 0.9976], ["Si", 0.2849, 0.4649, 0.9971], ["Si", 0.4956, 0.2575, 0.0014], ["Si", 0.7724, 0.9779, 0.9995], ["Si", 0.4754, 0.7724, 0.9978], ["Si", 0.7737, 0.4884, 0.0052], ["O", 0.6907, 0.9651, 0.8684], ["O", 0.5662, 0.1862, 0.9652], ["O", 0.7743, 0.1002, 0.8114], ["O", 0.6442, 0.2893, 0.7439], ["O", 0.2613, 0.6844, 0.5518], ["O", 0.8355, 0.5603, 0.5572], ["O", 0.873, 0.3632, 0.8642], ["Sn", 0.6441, 0.9331, 0.612], ["O", 0.3747, 0.4569, 0.8477], ["O", 0.195, 0.257, 0.6409], ["O", 0.3741, 0.8774, 0.9852], ["Sn", 0.9726, 0.6044, 0.7535], ["Sn", 0.4617, 0.3543, 0.5106], ["O", 0.5204, 0.8067, 0.6316], ["O", 0.0265, 0.9177, 0.4786], ["O", 0.7811, 0.2893, 0.4682], ["Sn", 0.1793, 0.0835, 0.6055], ["O", 0.6508, 0.7185, 0.5583], ["O", 0.7404, 0.0164, 0.9523], ["Sn", 0.2934, 0.2136, 0.6956], ["O", 0.635, 0.3667, 0.6044], ["Sn", 0.4115, 0.0529, 0.5262], ["Sn", 0.8241, 0.7601, 0.5405], ["O", 0.3598, 0.3764, 0.5637], ["O", 0.9424, 0.102, 0.8794], ["O", 0.9892, 0.235, 0.701], ["Sn", 0.5654, 0.4558, 0.7579], ["O", 0.5334, 0.2035, 0.5349], ["Sn", 0.4117, 0.6408, 0.841], ["Ti", 0.3909, 0.9173, 0.6629], ["O", 0.4559, 0.592, 0.5862], ["O", 0.9169, 0.0034, 0.715], ["O", 0.6533, 0.0305, 0.7449], ["O", 0.5151, 0.9267, 0.5604], ["O", 0.7588, 0.8996, 0.6645], ["O", 0.6195, 0.6177, 0.4442], ["Sn", 0.9637, 0.6728, 0.8928], ["Ti", 0.63, 0.6184, 0.9213], ["Sn", 0.6124, 0.0055, 0.811], ["Ti", 0.938, 0.5358, 0.607], ["Sn", 0.921, 0.9602, 0.6461], ["O", 0.7793, 0.648, 0.8866], ["O", 0.2646, 0.6547, 0.8761], ["O", 0.8728, 0.6192, 0.8063], ["O", 0.0785, 0.8899, 0.6599], ["Sn", 0.415, 0.7757, 0.5776], ["O", 0.8555, 0.7232, 0.7202], ["Sn", 0.7692, 0.2755, 0.8245], ["Sn", 0.8112, 0.4095, 0.5126], ["O", 0.9608, 0.4719, 0.7089], ["Sn", 0.2241, 0.4767, 0.8904], ["O", 0.4554, 0.9084, 0.7888], ["O", 0.2815, 0.0484, 0.6648], ["O", 0.3487, 0.8247, 0.7074], ["O", 0.3645, 0.1216, 0.5854], ["O", 0.4612, 0.2603, 0.6649], ["Sn", 0.0721, 0.3724, 0.6661], ["Ti", 0.8883, 0.984, 0.8456], ["Sn", 0.7194, 0.6949, 0.8273], ["O", 0.6295, 0.4, 0.8185], ["O", 0.872, 0.3835, 0.9903], ["O", 0.0065, 0.7454, 0.5446], ["O", 0.9361, 0.4927, 0.4767], ["O", 0.1367, 0.6557, 0.72], ["O", 0.2699, 0.9369, 0.539], ["Sn", 0.1571, 0.7269, 0.6602], ["O", 0.2377, 0.0649, 0.841], ["Sn", 0.2714, 0.5256, 0.587], ["O", 0.6564, 0.1198, 0.6011], ["O", 0.7367, 0.4994, 0.7317], ["O", 0.102, 0.5169, 0.788], ["Sn", 0.8263, 0.336, 0.7165], ["O", 0.7419, 0.5922, 0.6342], ["Sn", 0.3402, 0.0749, 0.7897], ["O", 0.9941, 0.659, 0.6361], ["O", 0.8147, 0.897, 0.5856], ["Sn", 0.1493, 0.818, 0.5153], ["Sn", 0.5142, 0.3424, 0.8673], ["Sn", 0.7766, 0.896, 0.7323], ["O", 0.8983, 0.3893, 0.6383], ["O", 0.9314, 0.1219, 0.6207], ["O", 0.3923, 0.3625, 0.9903], ["O", 0.5321, 0.7152, 0.9554], ["O", 0.5647, 0.7103, 0.8667], ["O", 0.0922, 0.4633, 0.5979], ["Sn", 0.6363, 0.5478, 0.582], ["Sn", 0.9955, 0.271, 0.895], ["O", 0.8671, 0.3, 0.5566], ["O", 0.6235, 0.1291, 0.4393], ["O", 0.2134, 0.3832, 0.7082], ["O", 0.2673, 0.78, 0.4691], ["O", 0.2366, 0.5061, 0.952], ["O", 0.942, 0.8322, 0.8653], ["Sn", 0.501, 0.2346, 0.602], ["O", 0.0181, 0.2309, 0.9548], ["O", 0.9897, 0.0042, 0.7997], ["O", 0.5178, 0.5873, 0.7113], ["O", 0.5345, 0.0175, 0.6628], ["O", 0.7861, 0.7703, 0.4788], ["O", 0.3914, 0.4102, 0.7625], ["O", 0.2301, 0.0552, 0.9501], ["O", 0.4525, 0.0072, 0.9014], ["O", 0.112, 0.6244, 0.441], ["O", 0.628, 0.4545, 0.5233], ["Sn", 0.307, 0.1159, 0.8962], ["O", 0.8741, 0.8698, 0.9936], ["O", 0.6245, 0.794, 0.7189], ["O", 0.0435, 0.5134, 0.8902], ["O", 0.4186, 0.1368, 0.7348], ["O", 0.7389, 0.2255, 0.6738], ["O", 0.258, 0.5805, 0.6464], ["O", 0.6574, 0.2293, 0.8791], ["O", 0.1925, 0.1357, 0.7507], ["Sn", 0.4674, 0.751, 0.7477], ["O", 0.728, 0.563, 0.9646], ["Sn", 0.0048, 0.1257, 0.7537], ["Sn", 0.6135, 0.0775, 0.9142], ["Sn", 0.5838, 0.1549, 0.7037], ["O", 0.4304, 0.4606, 0.4629], ["O", 0.1464, 0.1042, 0.4486], ["O", 0.4649, 0.9754, 0.4728], ["Sn", 0.6956, 0.641, 0.6918], ["O", 0.5572, 0.4829, 0.9064], ["O", 0.4898, 0.146, 0.8199], ["O", 0.7408, 0.8586, 0.7968], ["O", 0.2026, 0.3297, 0.4283], ["O", 0.338, 0.2118, 0.4862], ["O", 0.3953, 0.2701, 0.9056], ["O", 0.8921, 0.2771, 0.7738], ["O", 0.3348, 0.6672, 0.7822], ["Sn", 0.2471, 0.5187, 0.7517], ["O", 0.0112, 0.71, 0.952], ["Sn", 0.7966, 0.2436, 0.6108], ["O", 0.1711, 0.2953, 0.8836], ["O", 0.5704, 0.6316, 0.7915], ["O", 0.2893, 0.8331, 0.623]]}, "structure_after_r2scan": {"lattice_angstrom": [[10.88, 0.0, 0.0], [0.0, 10.88, 0.0], [0.0, 0.0, 31.674]], "sites_fractional": [["Si", 0.042, 0.9983, 0.4361], ["Si", 0.2571, 0.198, 0.4407], ["Si", 0.9959, 0.5269, 0.4296], ["Si", 0.2176, 0.7181, 0.4268], ["Si", 0.5146, 0.0171, 0.4285], ["Si", 0.7249, 0.222, 0.4279], ["Si", 0.5168, 0.5168, 0.4251], ["Si", 0.7203, 0.7243, 0.4347], ["Si", 0.1126, 0.3849, 0.3899], ["Si", 0.3753, 0.1199, 0.3854], ["Si", 0.1254, 0.8691, 0.384], ["Si", 0.3715, 0.6237, 0.3853], ["Si", 0.627, 0.3715, 0.3847], ["Si", 0.8832, 0.1113, 0.3933], ["Si", 0.6229, 0.8693, 0.39], ["Si", 0.8624, 0.6333, 0.3866], ["Si", 0.9983, 0.2454, 0.347], ["Si", 0.2495, 0.9972, 0.3429], ["Si", 0.9942, 0.7494, 0.3432], ["Si", 0.2456, 0.4963, 0.3439], ["Si", 0.497, 0.25, 0.3433], ["Si", 0.7526, 0.9955, 0.3468], ["Si", 0.4981, 0.7514, 0.3442], ["Si", 0.7502, 0.4997, 0.3431], ["Si", 0.125, 0.125, 0.3006], ["Si", 0.375, 0.375, 0.3006], ["Si", 0.125, 0.625, 0.3006], ["Si", 0.375, 0.875, 0.3006], ["Si", 0.625, 0.125, 0.3006], ["Si", 0.875, 0.375, 0.3006], ["Si", 0.625, 0.625, 0.3006], ["Si", 0.875, 0.875, 0.3006], ["Si", 0.0, 0.0, 0.2576], ["Si", 0.25, 0.25, 0.2576], ["Si", 0.0, 0.5, 0.2576], ["Si", 0.25, 0.75, 0.2576], ["Si", 0.5, 0.0, 0.2576], ["Si", 0.75, 0.25, 0.2576], ["Si", 0.5, 0.5, 0.2576], ["Si", 0.75, 0.75, 0.2576], ["Si", 0.125, 0.375, 0.2147], ["Si", 0.375, 0.125, 0.2147], ["Si", 0.125, 0.875, 0.2147], ["Si", 0.375, 0.625, 0.2147], ["Si", 0.625, 0.375, 0.2147], ["Si", 0.875, 0.125, 0.2147], ["Si", 0.625, 0.875, 0.2147], ["Si", 0.875, 0.625, 0.2147], ["Si", 0.0, 0.25, 0.1717], ["Si", 0.25, 0.0, 0.1717], ["Si", 0.0, 0.75, 0.1717], ["Si", 0.25, 0.5, 0.1717], ["Si", 0.5, 0.25, 0.1717], ["Si", 0.75, 0.0, 0.1717], ["Si", 0.5, 0.75, 0.1717], ["Si", 0.75, 0.5, 0.1717], ["Si", 0.125, 0.125, 0.1288], ["Si", 0.375, 0.375, 0.1288], ["Si", 0.125, 0.625, 0.1288], ["Si", 0.375, 0.875, 0.1288], ["Si", 0.625, 0.125, 0.1288], ["Si", 0.875, 0.375, 0.1288], ["Si", 0.625, 0.625, 0.1288], ["Si", 0.875, 0.875, 0.1288], ["Si", 0.0031, 0.0019, 0.0846], ["Si", 0.2489, 0.2478, 0.0853], ["Si", 0.0075, 0.4971, 0.0865], ["Si", 0.2486, 0.7497, 0.0843], ["Si", 0.5005, 0.0003, 0.086], ["Si", 0.7502, 0.2499, 0.0855], ["Si", 0.5009, 0.5016, 0.0855], ["Si", 0.7484, 0.7506, 0.0861], ["Si", 0.1302, 0.3751, 0.0407], ["Si", 0.3759, 0.1239, 0.0429], ["Si", 0.1304, 0.8809, 0.0398], ["Si", 0.3742, 0.6227, 0.0413], ["Si", 0.6275, 0.3778, 0.0427], ["Si", 0.8778, 0.1289, 0.0415], ["Si", 0.6237, 0.8764, 0.0423], ["Si", 0.8844, 0.6279, 0.0471], ["Si", 0.9767, 0.2803, 0.999], ["Si", 0.2767, 0.9858, 0.9957], ["Si", 0.981, 0.7709, 0.0021], ["Si", 0.2838, 0.469, 0.9974], ["Si", 0.4905, 0.2605, 0.0016], ["Si", 0.7736, 0.98, 0.0015], ["Si", 0.4767, 0.7717, 0.0006], ["Si", 0.7771, 0.4914, 0.0052], ["O", 0.6981, 0.976, 0.8679], ["O", 0.552, 0.1873, 0.9633], ["O", 0.7617, 0.111, 0.8086], ["O", 0.6271, 0.2949, 0.7424], ["O", 0.2486, 0.6814, 0.5521], ["O", 0.8217, 0.566, 0.5518], ["O", 0.8463, 0.398, 0.8698], ["Sn", 0.6248, 0.9408, 0.6126], ["O", 0.3747, 0.4801, 0.8556], ["O", 0.1787, 0.2597, 0.6439], ["O", 0.3766, 0.8763, 0.9866], ["Sn", 0.9621, 0.615, 0.7532], ["Sn", 0.4634, 0.3437, 0.508], ["O", 0.4991, 0.8147, 0.6309], ["O", 0.0244, 0.9213, 0.4793], ["O", 0.7613, 0.2775, 0.4732], ["Sn", 0.1662, 0.0982, 0.6053], ["O", 0.6338, 0.7164, 0.5573], ["O", 0.7454, 0.0227, 0.9539], ["Sn", 0.2794, 0.2064, 0.6963], ["O", 0.6281, 0.369, 0.6045], ["Sn", 0.4041, 0.0497, 0.5262], ["Sn", 0.8086, 0.7596, 0.5407], ["O", 0.375, 0.3735, 0.5637], ["O", 0.9164, 0.1574, 0.8714], ["O", 0.9765, 0.2437, 0.7042], ["Sn", 0.5537, 0.4566, 0.7636], ["O", 0.531, 0.1947, 0.5346], ["Sn", 0.4053, 0.6607, 0.8439], ["Ti", 0.3727, 0.9117, 0.665], ["O", 0.4379, 0.5963, 0.5902], ["O", 0.9139, 0.0005, 0.7141], ["O", 0.643, 0.0343, 0.743], ["O", 0.507, 0.9274, 0.5602], ["O", 0.7408, 0.9176, 0.6644], ["O", 0.6212, 0.6114, 0.4446], ["Sn", 0.9569, 0.7056, 0.8988], ["Ti", 0.6318, 0.6219, 0.9239], ["Sn", 0.6071, 0.0121, 0.8107], ["Ti", 0.9555, 0.499, 0.5867], ["Sn", 0.9029, 0.9591, 0.6414], ["O", 0.7768, 0.676, 0.8889], ["O", 0.2533, 0.6819, 0.876], ["O", 0.8673, 0.6418, 0.8062], ["O", 0.0524, 0.8698, 0.6473], ["Sn", 0.3939, 0.7801, 0.5777], ["O", 0.8454, 0.7272, 0.7174], ["Sn", 0.77, 0.2776, 0.8326], ["Sn", 0.7942, 0.4185, 0.5087], ["O", 0.9412, 0.4792, 0.7092], ["Sn", 0.2118, 0.5063, 0.8913], ["O", 0.4517, 0.9056, 0.7933], ["O", 0.2595, 0.0424, 0.6627], ["O", 0.3471, 0.8474, 0.7148], ["O", 0.3524, 0.1251, 0.5841], ["O", 0.4457, 0.2594, 0.6637], ["Sn", 0.0691, 0.3874, 0.6723], ["Ti", 0.8801, 0.0082, 0.8482], ["Sn", 0.713, 0.7069, 0.8293], ["O", 0.6191, 0.3945, 0.8213], ["O", 0.8721, 0.385, 0.9886], ["O", 0.9917, 0.7543, 0.5446], ["O", 0.9272, 0.4832, 0.4726], ["O", 0.1271, 0.6519, 0.7156], ["O", 0.2703, 0.9207, 0.544], ["Sn", 0.1244, 0.7036, 0.6536], ["O", 0.2347, 0.0532, 0.8431], ["Sn", 0.2654, 0.5152, 0.5823], ["O", 0.6474, 0.1273, 0.6041], ["O", 0.7248, 0.5051, 0.7375], ["O", 0.0904, 0.5297, 0.788], ["Sn", 0.8131, 0.3401, 0.7223], ["O", 0.7088, 0.5949, 0.6365], ["Sn", 0.3313, 0.0697, 0.7903], ["O", 0.9855, 0.6232, 0.6221], ["O", 0.7944, 0.8971, 0.5855], ["Sn", 0.1389, 0.8141, 0.5157], ["Sn", 0.5045, 0.3496, 0.8717], ["Sn", 0.7662, 0.8999, 0.7307], ["O", 0.9271, 0.3839, 0.6313], ["O", 0.9205, 0.1225, 0.6177], ["O", 0.3885, 0.3647, 0.9881], ["O", 0.5316, 0.7132, 0.9575], ["O", 0.5615, 0.7171, 0.8701], ["O", 0.0998, 0.4606, 0.5628], ["Sn", 0.6199, 0.5497, 0.5832], ["Sn", 0.9864, 0.3187, 0.8966], ["O", 0.8587, 0.3351, 0.5594], ["O", 0.6145, 0.1256, 0.4395], ["O", 0.2068, 0.3766, 0.7149], ["O", 0.2611, 0.7794, 0.4707], ["O", 0.2358, 0.518, 0.9527], ["O", 0.9457, 0.8682, 0.8726], ["Sn", 0.4907, 0.24, 0.6008], ["O", 0.0225, 0.2436, 0.9518], ["O", 0.9768, 0.0103, 0.8009], ["O", 0.5014, 0.5869, 0.7161], ["O", 0.5137, 0.0194, 0.6628], ["O", 0.7777, 0.7732, 0.4787], ["O", 0.3802, 0.4144, 0.7709], ["O", 0.2318, 0.0453, 0.9509], ["O", 0.4646, 0.9921, 0.9013], ["O", 0.1075, 0.6234, 0.4423], ["O", 0.6145, 0.4537, 0.5237], ["Sn", 0.3156, 0.0919, 0.8974], ["O", 0.8707, 0.8685, 0.9941], ["O", 0.6141, 0.7947, 0.7185], ["O", 0.0305, 0.5441, 0.8922], ["O", 0.4076, 0.137, 0.735], ["O", 0.7335, 0.2399, 0.6746], ["O", 0.2008, 0.5278, 0.6424], ["O", 0.6461, 0.2303, 0.8813], ["O", 0.181, 0.1274, 0.751], ["Sn", 0.4624, 0.7543, 0.7511], ["O", 0.7409, 0.5727, 0.9643], ["Sn", 0.9928, 0.1277, 0.7541], ["Sn", 0.6164, 0.0778, 0.9164], ["Sn", 0.5719, 0.1591, 0.7023], ["O", 0.4303, 0.4521, 0.4612], ["O", 0.1448, 0.1031, 0.4482], ["O", 0.4535, 0.9723, 0.4724], ["Sn", 0.6796, 0.6364, 0.6944], ["O", 0.5638, 0.4813, 0.9108], ["O", 0.4783, 0.1429, 0.8199], ["O", 0.7273, 0.8645, 0.7953], ["O", 0.1991, 0.3303, 0.4289], ["O", 0.3326, 0.2084, 0.4864], ["O", 0.3757, 0.2601, 0.9009], ["O", 0.8855, 0.2865, 0.7784], ["O", 0.3256, 0.6735, 0.7846], ["Sn", 0.2409, 0.5221, 0.7549], ["O", 0.0232, 0.7244, 0.9559], ["Sn", 0.7913, 0.2527, 0.6124], ["O", 0.1531, 0.3382, 0.8759], ["O", 0.5637, 0.6376, 0.7949], ["O", 0.276, 0.7955, 0.6309]]}, "definitions": "The barrier for holes is the channel's valence edge less the insulator's, and that for electrons is the insulator's conduction edge less the channel's. By our own rule, the glass's valence edge passes over one filled level for every 20 anions, which in oxides usually puts it 0.2 to 0.7 eV under the highest, and with nitrogen can put it further. Its conduction edge passes over up to as many empty levels that are spread over fewer than ten atoms.", "notes_on_the_results": {"why_null": "Most of this design's stacks have no gap, so charge can cross their interfaces and pin the line-up. The mean barriers are left null, as are those of each stack with no gap."}, "run_times": ["r²SCAN and HSE06 on the channel's crystal in our DFT code (8 atoms): 26 s on 16 vCPUs (Intel Xeon).", "melt, quench and vibrations of the glass with PET-MAD, 6 runs (111 atoms): 895 to 1,900 s each on 4 vCPUs (AMD EPYC, Intel Xeon).", "r²SCAN relaxation of the glass in our DFT code, 6 runs (111 atoms): 127 to 674 s each on 16 vCPUs (AMD EPYC, Intel Xeon).", "levels of the glass in our DFT code, once with HSE06 and twice with dielectric-dependent PBE0, 6 runs (111 atoms): 401 to 671 s each on 16 vCPUs (AMD EPYC, Intel Xeon).", "melt and quench of the insulator on the channel with PET-MAD, 10 runs (224 atoms): 416 to 1,428 s each on 16 vCPUs (AMD EPYC, Intel Xeon).", "r²SCAN relaxation of the stack in our DFT code, 10 runs (224 atoms): 136 to 316 s each on 16 vCPUs (AMD EPYC, Intel Xeon)."]}